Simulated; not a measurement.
{"series": "Permittivity and gap: perovskite ATaO₃, as a (001) film at +3% biaxial strain", "what_changes": "A", "about": "These values are gathered from the members' own records, and the series may have further members that aren't given here. A pair of members is compared in the methods that have both. The methods disagree on it if two put it in opposite orders, each by more than any stated margin, and it's otherwise too close to tell if one is within that margin. Signs are counted likewise. A percentage is null where the mean size is within the margin. Agreement between methods doesn't show that they're right.", "quantities": [{"quantity": "1000 over the static permittivity normal to the film", "methods_and_checks": ["DFT in VASP at 0 K, in small ordered cells, from structures that the learned potential PET-MAD proposed. Each functional has its own relaxations. A ferroelectric cell's permittivity is that of one frozen domain. So a dopant or strain that makes it more polar can lower it here, and yet raise it at room temperature, by bringing the Curie point nearer. No such permittivity has a check against measurements. Of the checks against measurements that bear on such cells, r²SCAN+rVV10 passed 2 and missed 3, as the members' records say. "]}, {"quantity": "1000 over the mean static permittivity", "methods_and_checks": ["DFT in VASP at 0 K, in small ordered cells, from structures that the learned potential PET-MAD proposed. Each functional has its own relaxations. A ferroelectric cell's permittivity is that of one frozen domain. So a dopant or strain that makes it more polar can lower it here, and yet raise it at room temperature, by bringing the Curie point nearer. No such permittivity has a check against measurements. Of the checks against measurements that bear on such cells, r²SCAN+rVV10 passed 2 and missed 3, as the members' records say. "]}, {"quantity": "the permittivity between fields of ±1 MV/cm normal to the film", "methods_and_checks": ["DFT in VASP at 0 K, in small ordered cells, from structures that the learned potential PET-MAD proposed. Each functional has its own relaxations. Of the checks against measurements that bear on such cells, r²SCAN+rVV10 passed none and missed 1, as the members' records say."]}, {"quantity": "the gap, in eV", "methods_and_checks": ["DFT in VASP at 0 K, in small ordered cells, from structures that the learned potential PET-MAD proposed. Each functional has its own relaxations, but for the hybrids and any G₀W₀, which are on the r²SCAN+rVV10 structures. Of the checks against measurements that bear on such cells, HSE06 passed 1 and missed none, as the members' records say."], "agreement": {"margin": 0.02, "all methods": {"on_each_pair's_order": {"agree": 1, "disagree": 0}}, "PBEsol against r²SCAN+rVV10": {"on_each_pair's_order": {"agree": 1, "disagree": 0}, "mean_difference": -0.515, "mean_absolute_difference_as_percent_of_the_mean_size": 16.4}, "LDA against r²SCAN+rVV10": {"on_each_pair's_order": {"agree": 1, "disagree": 0}, "mean_difference": -0.575, "mean_absolute_difference_as_percent_of_the_mean_size": 18.3}, "HSE06 against r²SCAN+rVV10": {"on_each_pair's_order": {"agree": 1, "disagree": 0}, "mean_difference": 0.98, "mean_absolute_difference_as_percent_of_the_mean_size": 31.3}, "dielectric-dependent hybrid against r²SCAN+rVV10": {"on_each_pair's_order": {"agree": 1, "disagree": 0}, "mean_difference": 1.33, "mean_absolute_difference_as_percent_of_the_mean_size": 42.4}}}]}